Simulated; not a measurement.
{"series": "The resistivity of Sn in place of an atom in conductors for wiring", "what_changes": "the conductor, and the site in a compound", "about": "These values are gathered from the members' own records, and the series may have further members that aren't given here. A pair of members is compared in the methods that have both. The methods disagree on it if two put it in opposite orders, each by more than any stated margin, and it's otherwise too close to tell if one is within that margin. Signs are counted likewise. A percentage is null where the mean size is within the margin. Agreement between methods doesn't show that they're right.", "quantities": [{"quantity": "the added resistivity in the dilute limit, in µΩ·cm per at.%, as a mean over directions", "methods_and_checks": ["The cold residual resistivity of a lone relaxed defect, by plane-wave PAW DFT, with no spin–orbit coupling. This method passed its lab check on elemental metals. The main method differed from the measured residual resistivities of 67 solutes and vacancies, in 12 elemental metals, by 30% on average, where our limit for passing is 35%. The 6 vacancies were off by a factor of 1.6 on average (5 too high), and the 12 solutes in cobalt by a factor of 1.6 on average (11 too low). The worst was a magnetic solute, too low by a factor of 4.9 in r²SCAN, but within a quarter in three other functionals. The main method differed from 6 less certain values, among them Ru's only two, by a factor of 2.3 on average. We found no measurement for Rh, Ir or a compound."], "members": [{"member": "CoSi2: Sn on the Co site", "note": "In r²SCAN it's only metastable, since the same atoms are 0.39 eV lower as a pair: Sn on one of Si's sites, near Si on the Co site.", "r²SCAN": 4.91, "PBEsol": 4.77, "RPBE": 4.97, "LAK": 5.22}, {"member": "CoSi2: Sn on the Si site", "r²SCAN": 1.29, "PBEsol": 1.24, "RPBE": 1.28, "LAK": 1.35}, {"member": "CuAl2: Sn on the Al site", "r²SCAN": 0.923, "PBEsol": 0.812, "RPBE": 0.754, "LAK": 0.805}, {"member": "CuAl2: Sn on the Cu site", "note": "In r²SCAN it lies 0.7 eV above two separate defects, Sn on the Al site and Al on the Cu site, so it's probably only metastable against parting into those.", "r²SCAN": 2.42, "PBEsol": 2.09, "RPBE": 2.0, "LAK": 2.48}, {"member": "Ir: Sn on the Ir site", "r²SCAN": 4.12, "PBEsol": 4.1, "RPBE": 4.13, "LAK": 4.22}, {"member": "Mo: Sn on the Mo site", "note": "Its r²SCAN energy of formation is about 0.3 eV lower than in the small cell, and so may not have converged.", "r²SCAN": 6.71, "PBEsol": 6.17, "RPBE": 6.5, "LAK": 7.63}, {"member": "NiAl: Sn on the Al site", "r²SCAN": 0.697, "PBEsol": 0.708, "RPBE": 0.714, "LAK": 0.676}, {"member": "NiAl: Sn on the Ni site", "note": "The small cell's value is 22% lower, so the large one's may not have converged. Its r²SCAN energy of formation is about 0.3 eV lower than in the small cell, and so may not have converged. In r²SCAN it lies 0.4 eV above two separate defects, Sn on the Al site and Al on the Ni site, so it's probably only metastable against parting into those.", "r²SCAN": 3.37, "PBEsol": 3.22, "RPBE": 3.22, "LAK": 3.59}, {"member": "NiSi: Sn on the Ni site", "note": "The small cell's value is 18% higher, so the large one's may not have converged. In r²SCAN it lies 0.2 eV above two separate defects, Sn on the Si site and Si on the Ni site, so it's probably only metastable against parting into those.", "r²SCAN": 15.0, "PBEsol": 14.1, "RPBE": 14.4, "LAK": 16.2}, {"member": "NiSi: Sn on the Si site", "r²SCAN": 1.77, "PBEsol": 1.72, "RPBE": 1.72, "LAK": 1.85}, {"member": "Rh: Sn on the Rh site", "r²SCAN": 3.29, "PBEsol": 3.35, "RPBE": 3.35, "LAK": 3.26}, {"member": "Ru: Sn on the Ru site", "r²SCAN": 7.9, "PBEsol": 7.95, "RPBE": 7.99, "LAK": 8.0}, {"member": "RuAl: Sn on the Al site", "r²SCAN": 0.257, "PBEsol": 0.262, "RPBE": 0.246, "LAK": 0.242}, {"member": "RuAl: Sn on the Ru site", "note": "Its r²SCAN energy of formation is about 0.3 eV lower than in the small cell, and so may not have converged.", "r²SCAN": 7.12, "PBEsol": 7.21, "RPBE": 7.35, "LAK": 7.1}, {"member": "Ta: Sn on the Ta site", "r²SCAN": 6.73, "PBEsol": 6.25, "RPBE": 6.72, "LAK": 7.8}, {"member": "TiSi2: Sn on the Si site", "r²SCAN": 2.07, "PBEsol": 2.04, "RPBE": 2.07, "LAK": 2.04}, {"member": "TiSi2: Sn on the Ti site", "r²SCAN": 36.1, "PBEsol": 37.0, "RPBE": 36.0, "LAK": 34.8}, {"member": "Al: Sn on the Al site", "r²SCAN": 0.458, "PBEsol": 0.409, "RPBE": 0.398, "LAK": 0.384}, {"member": "Co: Sn on the Co site"}, {"member": "Nb: Sn on the Nb site", "r²SCAN": 5.61, "PBEsol": 5.4, "RPBE": 5.61, "LAK": 6.08}, {"member": "W: Sn on the W site", "note": "Spin–orbit coupling, which these values lack, raises the small cell's by 48%.", "r²SCAN": 9.45, "PBEsol": 7.96, "RPBE": 8.71, "LAK": 12.3}, {"member": "Ag: Sn on the Ag site", "r²SCAN": 4.32, "PBEsol": 3.81, "RPBE": 4.42, "LAK": 5.53}, {"member": "Au: Sn on the Au site", "r²SCAN": 3.27, "PBEsol": 3.24, "RPBE": 3.64, "LAK": 3.7}, {"member": "Ni: Sn on the Ni site"}, {"member": "Pd: Sn on the Pd site"}, {"member": "Pt: Sn on the Pt site"}, {"member": "V: Sn on the V site"}]}]}